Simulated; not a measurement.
{"formula": "BaMgGaAl2", "space_group": "Imm2", "property": "Bader charges", "method": {"name": "r²SCAN, with Bader's analysis of the density", "program": "our DFT code", "known_error": "In our tests on over 100 crystals, our DFT code's and VASP's mean charges of an element differed by 0.01 e in the median, and by about 0.3 e at most, in perchlorates, where our DFT code's match a calculation with all the electrons."}, "notes": ["Sites are numbered by element in the order of the structure's list, and are given only where an element's atoms differ by 0.05 e or more.", "A Bader charge is not an oxidation state: in a salt it's usually smaller, and in an alloy it also counts how the atoms share the space.", "Our own script averages the atoms' charges, and gives any maximum of the density on a bond between two like atoms of a non-metal or metalloid to those atoms.", "Electrons between the atoms, as in an electride, count as an atom's unless the density has a maximum there."], "values": {"mean_charges_e": {"Ba": 1.15, "Mg": 1.4, "Ga": -1.74, "Al": -0.41}, "charges_of_unlike_sites_e": {"Al1": -0.8, "Al2": -0.02}, "mean_basin_volumes_Å3": {"Ba": 27.5, "Mg": 8.2, "Ga": 34.0, "Al": 26.3}}, "structure": {"cell": {"a": 4.572, "b": 4.595, "c": 11.647}, "sites": [["Ba", "2a", 0, 0, 0], ["Mg", "2b", 0, 0.5, 0.2551], ["Ga", "2a", 0, 0, 0.3864], ["Al", "2a", 0, 0, 0.6142], ["Al", "2b", 0, 0.5, 0.7521]], "relaxed_in": "r²SCAN", "starting_structure": "a calculated one from the Alexandria database"}, "ground_state": {"method": "r²SCAN", "program": "our DFT code", "energy_above_hull_meV_per_atom": 4, "magnetic_order": "none"}, "run_times": {"this_property": ["Our DFT code, r²SCAN single point with Bader charges (5 atoms, 864 k-points): 24 s on 4 vCPUs (AMD EPYC)."]}}